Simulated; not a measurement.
{"step": "MoO2NBr* → MoO2Br* + N*", "face": "β-Mo₂N(001)", "about": "Part of a network of reactions for the thermal atomic layer deposition of Mo2N on itself. The slab was cut from the crystal at rev-vdW-DF2's lattice (a = 4.244, c = 7.987 Å), and is 10.3 Å thick, with its lowest 67% of atoms held and Mo and N outermost. In rev-vdW-DF2 it had the lowest surface energy of 12 endings with the film's own formula, of 8 low-index faces that aren't polar, each in its smallest cell. In rev-vdW-DF2's tests of this slab with Cl, CO and an adatom, a finer k-mesh than the energies' moved an energy of adsorption by up to 0.03 eV (1.3%), a wider cell (where the site was the same) by 0.01 eV (0.4%), and more held layers by 0.01 eV (0.6%), where the percentages are of those energies' mean size. In rev-vdW-DF2 3.5% of the bulk crystal's phonon modes are imaginary, down to 125i cm⁻¹, so it may distort, though this slab didn't. By that functional's static energies this ending would take up more N wherever the film is stable, so a lone fragment here binds to a face that would probably be partly covered. Vibrations are taken on a rigid slab, so by the reduced mass the stretch of a bond to one of its N, other than H's, can be a quarter or more too low. The film is taken to be this form of the crystal, though it may grow in another, or be amorphous.", "method": "Plane-wave PAW DFT in our DFT code. rev-vdW-DF2 made the structures and vibrations, from starts that learned potentials proposed, and r²SCAN+rVV10, optB88-vdW and RPBE are single points on those structures. optB88-vdW is close kin to rev-vdW-DF2, so their agreement shows little, and RPBE has no dispersion, so it binds large fragments too weakly. A star marks what is adsorbed. Each fragment is alone in its cell on a clean face, where a film that grows is crowded and rough. Energies are electronic, with no zero-point energy unless they say so. The slab is Mo72N36, with its lowest 72 atoms held, in a cell of 1.08 nm² by 27.5 Å, with a dipole correction. Its k-mesh is 2×2 shifted for structures and 3×3 shifted for energies, which are extrapolated from a Gaussian smearing of 0.2 eV. Each energy had a search for lower electronic states. rev-vdW-DF2's also tested for a magnet, and the other methods have spin only where it found one. Wavenumbers are with the slab held still, so by the reduced mass the stretch of a bond to one of its atoms is too low, by up to about half where that atom is much the lighter. Reactants and products are each at their lowest found, and apart, from runs that aren't among those timed here. Atoms count as bonded within 1.22 times the sum of their covalent radii plus 0.1 Å, and hollows of different stacking aren't told apart.", "search": "The learned potential PET-MAD began 18 scans and 40 guesses with the bonds half made, and refined the lowest, which it also tried at 24 other places. Another learned potential climbed from 32 copies of the lowest tops. DFT tried 4 of the lowest paths, and a lower one may exist. Moves between sites and conformers are taken to be faster than the step. One calculator jumped between all these structures, which is the likely cause of any warning on its trajectory's energy.", "known_errors": ["Against 15 barriers of small molecules on Ru, Rh, Ir and NiAl, derived from measurements (three are those of functionals that match molecular beams, one of them RPBE), the mean absolute error was 0.41 eV (46% of the mean size) in rev-vdW-DF2, 0.50 (55%) in r²SCAN+rVV10, 0.35 (39%) in optB88-vdW and 0.16 (18%) in RPBE. On average rev-vdW-DF2 put the 7 from the gas 0.56 eV (77%) too low, the 5 splittings on the surface 0.29 eV (31%) too low and the 3 recombinations 0.28 eV (22%) too high. In rev-vdW-DF2, 29 differences between them of over 0.2 eV (0.87 on average) were 58% off, and 86% had the right sign. So rev-vdW-DF2 missed our pass mark (0.2 eV and 25%, with differences under 50% off and 85% right in sign). RPBE met it. Trends between faces are barely tested. No measured case had a halogen, a precursor or a large ligand, or was on Mo or a silicide.", "In all 26 whole reactions that were checked against tabulated enthalpies (of metal halides, carbonyls and RuO₄), all four methods put the way from the gaseous precursor to the film too far uphill, by a mean 1.6 to 1.9 eV a molecule (47% to 57% of the mean size). Their spread doesn't show this error, and how it's shared among the steps is unknown.", "A random 162 steps were searched again on PET-MAD alone, about three times as hard and from another seed. In rev-vdW-DF2 its top was over 0.1 eV lower (about 14% of a typical barrier) in 24, and that much higher in 11. Only 10 of the lower ones were converged saddles that lead to the products, and those were at most 0.5 eV lower.", "As a test of the program alone, VASP made r²SCAN+rVV10 single points on the same structures for 1099 steps of smaller fragments without spin. Its barriers differed from our DFT code's by a mean 0.004 eV (0.6% of their mean size), and by at most 0.03."], "outcome": "The top is a saddle that was converged on DFT's forces, with a negative curvature along its mode. DFT relaxations from its two sides gave the structures before and after it. Those could stop at 0.05 eV/Å, so either may be a shelf and no true minimum.", "top_above_the_reactants_eV": {"rev-vdW-DF2": 0.92, "r²SCAN+rVV10": 0.99, "optB88-vdW": 0.88, "RPBE": 0.81, "range": "0.18 eV, 20% of their mean size (0.11 eV without RPBE)"}, "reaction_energy_eV": {"rev-vdW-DF2": -0.29, "r²SCAN+rVV10": -0.08, "optB88-vdW": -0.24, "RPBE": -0.22, "range": "0.21 eV, 101% of their mean size (0.21 eV without RPBE)", "signs": "agree"}, "rates": {"about": "By transition-state theory, at kT/h over the highest in free energy of the top and the two sides, with no tunnelling, diffusion or count of equivalent paths. Where two fragments meet, a constant is per site, and is to be multiplied by both coverages. The adsorbate's atoms vibrate harmonically on a rigid slab, with imaginary modes and those under 50 cm⁻¹ raised to that, which understates the entropy of what is loosely bound.", "°C": [200, 300, 400], "forward": {"rev-vdW-DF2_zero_point_change_to_the_top_eV": -0.02, "rev-vdW-DF2_prefactor_over_the_top_at_300_°C_per_s": "1.0e+13", "log10_rate_constant_per_s": {"rev-vdW-DF2": [3.4, 5.1, 6.3], "r²SCAN+rVV10": [2.6, 4.5, 5.8], "optB88-vdW": [3.7, 5.4, 6.5], "RPBE": [4.5, 6.0, 7.1], "range": [1.9, 1.5, 1.3], "range_without_RPBE": [1.1, 0.9, 0.7]}}, "backward": {"rev-vdW-DF2_zero_point_change_to_the_top_eV": 0.0, "rev-vdW-DF2_prefactor_over_the_top_at_300_°C_per_s": "5.3e+12", "log10_rate_constant_per_s": {"rev-vdW-DF2": [-0.2, 2.0, 3.6], "r²SCAN+rVV10": [1.3, 3.3, 4.7], "optB88-vdW": [0.7, 2.8, 4.3], "RPBE": [1.7, 3.6, 5.0], "range": [1.9, 1.6, 1.4], "range_without_RPBE": [1.5, 1.3, 1.1]}}}, "in_rev-vdW-DF2": {"apart": {"MoO2NBr*": "Mo to 4 Mo; Br to 1 Mo; N to 1 Mo; O to 1 Mo (×2)", "MoO2Br*": "Mo to 4 Mo; Br to 1 Mo; O to 1 Mo (×2)", "N*": "N to 4 Mo"}, "along_the_path": {"before": {"eV_against_the_top_on_the_structures_mesh": -0.8, "parting_Mo1–N3_Å": 2.07, "bonded": "Mo to 4 Mo; Br to 1 Mo; N to 1 Mo; O to 1 Mo (×2)"}, "top": {"eV_against_the_top_on_the_structures_mesh": 0.0, "parting_Mo1–N3_Å": 3.22, "bonded": "Mo to 4 Mo; Br to 1 Mo; N to 1 Mo; O to 1 Mo (×2)"}, "after": {"eV_against_the_top_on_the_structures_mesh": -1.02, "parting_Mo1–N3_Å": 4.4, "bonded": "Mo to 4 Mo; Br to 1 Mo; N to 4 Mo; O to 1 Mo (×2)"}}, "at_the_top": {"bonds_to_the_slab_Å": {"Mo1–Mo(s)": [2.74, 2.77, 2.9, 2.94], "Br2–Mo(s)": [2.66], "N3–Mo(s)": [1.72], "O4–Mo(s)": [2.02], "O5–Mo(s)": [2.01]}, "own_bonds_Å": {"Mo1–Br2": 2.59, "Mo1–O4": 1.81, "Mo1–O5": 1.84}, "bader_charge_e": -1.92, "bader_charges_e": {"Mo1": 1.36, "Br2": -0.5, "N3": -0.91, "O4": -0.91, "O5": -0.96}, "work_function_eV": {"clean": 4.15, "with_it": 4.64}, "d_band_centre_of_the_bonded_atoms_when_clean_eV": -0.3, "largest_move_of_a_slab_atom_Å": 0.3, "wavenumbers_cm-1": "161i 66 81 114 130 164 182 222 235 315 407 450 693 727 850", "structure_Å": "Mo1 0.00 0.00 1.75; Br2 -2.05 1.44 2.41; N3 -2.44 -2.08 1.42; O4 1.23 1.32 1.79; O5 1.08 -1.48 1.85; Mo(s) -1.72 -1.56 -0.06; Mo(s) 1.31 1.43 -0.23; Mo(s) -1.60 1.41 -0.21; Mo(s) 1.25 -1.51 -0.16"}}, "run_times": ["a search for a fragment's poses with the learned potential PET-MAD (113 atoms): 722 s on 16 vCPUs (AMD EPYC).", "a search for a step's saddles with the learned potential PET-MAD (113 atoms): 2,205 s on 16 vCPUs (Intel Xeon).", "rev-vdW-DF2 search for a saddle and its ends in our DFT code, with the learned potential PET-MAD choosing the steps, 2 runs (113 atoms): 852 to 3,443 s each on 16 vCPUs (Intel Xeon).", "rev-vdW-DF2 relaxation of a slab in our DFT code (108 atoms): 56 s on 16 vCPUs (AMD EPYC).", "rev-vdW-DF2 single point on a slab in our DFT code, with a search for lower electronic states, 3 runs (108 to 113 atoms): 31 to 1,487 s each on 16 vCPUs (AMD EPYC, Intel Xeon).", "r²SCAN+rVV10 single point on a slab in our DFT code, with a search for lower electronic states, 2 runs (108 to 113 atoms): 227 to 389 s each on 16 vCPUs (AMD EPYC).", "optB88-vdW single point on a slab in our DFT code, with a search for lower electronic states, 2 runs (108 to 113 atoms): 95 to 151 s each on 16 vCPUs (Intel Xeon).", "RPBE single point on a slab in our DFT code, with a search for lower electronic states, 2 runs (108 to 113 atoms): 122 to 170 s each on 16 vCPUs (Intel Xeon).", "searches for saddles and their ends with a learned potential, and not DFT (113 atoms): 27 s on one shared H100.", "rev-vdW-DF2 force constants of an adsorbate by finite differences in our DFT code (113 atoms): 606 s on 16 vCPUs (AMD EPYC)."]}